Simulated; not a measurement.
{"formula": "AgAsF6", "space_group": "R-3", "property": "orbital make-up of the electronic states", "method": {"name": "r²SCAN, with Löwdin's projections of the states", "program": "our DFT code", "known_error": "In our tests on 61 crystals, our DFT code and VASP agreed within 0.05 eV on a centre and 1 point on a share nine times in ten, but another choice of orbitals often changes a share by 10 to 60% of itself, and typically moves a centre by 0.1 eV, or by 0.3 for an early metal's d and 0.7 for a metal's p."}, "notes": ["Our DFT code projects the states on free atoms' orbitals, made orthogonal by Löwdin's method, and our own script averages over energy, so counts and shares are approximate.", "A shell's centre is the mean energy of the middle 80% of its filled states, over all its element's atoms, and its marks are the means around their 10% and 90% points. Its count includes its share of the bonds, so a formally empty shell has one too.", "What a shell has below the lowest energy that is counted, as in the 2s bands of N, O and F, is left out, so its count can be short.", "Energies are from the valence-band top, and states are counted down to −12 eV, or −17 for As 4s. A shell may have gaps between its marks, so its centre is a mean and needn't be a level. Weight in a distant band can pull a mark far out, and the centre too.", "The shares of the highest filled and the lowest empty state are means over any states that are degenerate with them. Those within 0.3 eV can differ, since a flatter band nearby can outweigh that state.", "The remaining notes are on the crystal's structure and ground state.", "r²SCAN puts Cu's and Ag's filled d levels too high, so such a compound's gap is typically 1 to 2 eV too narrow, and can close."], "caution": "Some of these results are doubtful; see the notes after them.", "values": {"filled_shells": {"Ag 4d": {"electrons_per_atom": 10.0, "centre_eV": -0.41, "lower_mark_eV": -1.3, "upper_mark_eV": 0.0}, "As 4s": {"electrons_per_atom": 0.6, "centre_eV": -10.91, "lower_mark_eV": -11.0, "upper_mark_eV": -10.9}, "As 4p": {"electrons_per_atom": 0.9, "centre_eV": -7.15, "lower_mark_eV": -7.3, "upper_mark_eV": -6.3}, "F 2p": {"electrons_per_atom": 5.6, "centre_eV": -4.33, "lower_mark_eV": -7.3, "upper_mark_eV": -2.9}}, "shares_within_0.3_eV_of_the_valence_band_top_percent": {"Ag 4d": 88, "F 2p": 10, "the rest": 1}, "shares_within_0.3_eV_of_the_conduction_band_bottom_percent": {"As 4s": 23, "F 2p": 18, "the rest": 59}, "shares_of_the_highest_filled_state_percent": {"Ag 4d": 89, "F 2p": 10, "the rest": 1}, "shares_of_the_lowest_empty_state_percent": {"As 4s": 22, "F 2p": 16, "the rest": 62}}, "structure": {"cell": {"a": 5.17, "c": 14.512}, "sites": [["Ag", "3a", 0, 0, 0], ["As", "3b", 0, 0, 0.5], ["F", "18f", 0.0377, 0.292, 0.4306]], "relaxed_in": "r²SCAN", "starting_structure": "a calculated one from the Alexandria database"}, "ground_state": {"method": "r²SCAN", "program": "our DFT code", "energy_above_hull_meV_per_atom": 0, "magnetic_order": "none"}, "notes_on_the_results": {"notes": ["The rest of the states lies in shells that aren't named, such as most elements' outer s, or in no orbital, as between the atoms. At the conduction-band bottom it is so large that the named shells are a poor description. Most metals' empty p shells aren't projected on, so their neighbours' counts and shares take in part of that weight."]}, "run_times": {"this_property": ["Our DFT code, r²SCAN single point with density of states (8 atoms, 6×6×6 k-mesh, 13×13×13 k-mesh for the density of states): 8 s on 16 vCPUs (AMD EPYC)."]}}